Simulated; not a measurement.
{"formula": "La3RuGa2", "space_group": "Pnma", "property": "plasma frequency and Fermi velocity", "method": {"name": "r²SCAN", "program": "The DFT code and BoltzTraP2 26.3.1", "known_error": "In our tests on 28 metals, its plasma frequencies missed the measured ones by 13% in the median and were mostly too high, most of all in the magnets Fe and FeSn, at 1.7 and 2.6 times the measured."}, "notes": ["BoltzTraP2 interpolated the bands from 2772 irreducible k-points. The sums over the Fermi surface are at 300 K, without spin–orbit coupling. The plasma frequency is Drude's, unscreened. All electrons are taken to have one mean free path λ, which isn't calculated. Correlations that make electrons heavier are left out."], "values": {"plasma_frequency_eV": 1.9, "rms_fermi_velocity_1e5_m_per_s": 1.94, "resistivity_times_mean_free_path_1e-16_ohm_m2": 28.3, "lowest_plasma_frequency_eV": 1.7, "highest_plasma_frequency_eV": 2.16, "resistivity_times_mean_free_path_along_best_axis_1e-16_ohm_m2": 22.6, "resistivity_times_mean_free_path_along_worst_axis_1e-16_ohm_m2": 34.7}, "structure": {"cell": {"a": 12.534, "b": 4.662, "c": 11.051}, "sites": [["La", "4c", 0.0592, 0.25, 0.1122], ["La", "4c", 0.2325, 0.25, 0.7877], ["La", "4c", 0.3901, 0.25, 0.0558], ["Ru", "4c", 0.1072, 0.25, 0.3438], ["Ga", "4c", 0.28, 0.25, 0.4856], ["Ga", "4c", 0.4832, 0.25, 0.7945]], "relaxed_in": "r²SCAN", "starting_structure": "a calculated one from the Alexandria database"}, "ground_state": {"method": "r²SCAN", "program": "dft", "energy_above_hull_meV_per_atom": 56, "magnetic_order": "none"}, "notes_on_the_results": {"notes": ["The plasma frequency is 2.16 eV along b, 1.82 along c and 1.70 along a, with a root mean square of 1.90. On their own k-mesh, these sums have 0.99 states per eV and atom at the Fermi level.", "The resistivity times λ is 22.6 × 10⁻¹⁶ Ω m² along b, 30.3 along c and 34.7 along a, with a harmonic mean of 28.3."]}, "run_times": {"this_property": ["r²SCAN single point with band energies, 15 runs (24 atoms, 84 k-points): from 38 s (bands at 32 k-points) to 4.6 min (bands at 693 k-points) on 16 vCPUs, summing to 39 min.", "BoltzTraP2, band interpolation and Boltzmann transport, 6 runs (24 atoms, 14 bands): from 3 s (32 irreducible k-points) to 78 s (2,772 irreducible k-points) on 4 vCPUs (AMD EPYC), summing to 99 s.", "Together these used 11 vCPU-hours."]}}